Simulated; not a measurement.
{"formula": "Sc3Zn2Si3", "space_group": "Cmcm", "property": "orbital make-up of the electronic states", "method": {"name": "r²SCAN, with Löwdin's projections of the states", "program": "our DFT code", "known_error": "In our tests on 61 crystals, our DFT code and VASP agreed within 0.05 eV on a centre and 1 point on a share nine times in ten, but another choice of orbitals often changes a share by 10 to 60% of itself, and typically moves a centre by 0.1 eV, or by 0.3 for an early metal's d and 0.7 for a metal's p."}, "notes": ["Our DFT code projects the states on free atoms' orbitals, made orthogonal by Löwdin's method, and our own script averages over energy, so counts and shares are approximate.", "A shell's centre is the mean energy of the middle 80% of its filled states, over all its element's atoms, and its marks are the means around their 10% and 90% points. Its count includes its share of the bonds, so a formally empty shell has one too.", "In our tests against measurement (in arXiv:1505.05245 and arXiv:2007.11150), r²SCAN put the d states of Zn and Cd 1.6 to 3.2 eV too high.", "Energies are from the Fermi level, and states are counted down to −17 eV. A shell may have gaps between its marks, so its centre is a mean and needn't be a level. Weight in a distant band can pull a mark far out, and the centre too.", "Densities of states are of both spins, and are converged to about 5%, except beside narrow peaks and in dips. Those at the Fermi level are averaged over about 0.1 eV, so beside a steep edge they take in its tail.", "The rest of the states lies in shells that aren't named, such as most elements' outer s, or in no orbital, as between the atoms. Most metals' empty p shells aren't projected on, so their neighbours' counts and shares take in part of that weight.", "The d shell of Sc is wide enough to take in part of the neighbours' states, so its weight in the filled states and at the Fermi level can be too high."], "structure": {"cell": {"a": 3.994, "b": 10.151, "c": 13.366}, "sites": [["Sc", "4c", 0, 0.141, 0.25], ["Sc", "8f", 0, 0.429, 0.1162], ["Zn", "8f", 0, 0.2804, 0.5982], ["Si", "4c", 0, 0.859, 0.25], ["Si", "8f", 0, 0.1051, 0.042]], "relaxed_in": "r²SCAN", "starting_structure": "a calculated one from the Alexandria database"}, "values": {"filled_shells": {"Sc 3d": {"electrons_per_atom": 2.0, "centre_eV": -1.89, "lower_mark_eV": -6.4, "upper_mark_eV": -0.2}, "Zn 3d": {"electrons_per_atom": 9.9, "centre_eV": -8.01, "lower_mark_eV": -8.4, "upper_mark_eV": -7.6}, "Si 3p": {"electrons_per_atom": 3.5, "centre_eV": -3.36, "lower_mark_eV": -7.1, "upper_mark_eV": -1.2}}, "states_at_the_fermi_level_per_eV_per_atom": 0.49, "mean_states_per_eV_per_atom_in_ranges_from_the_fermi_level": {"−1.5 to 0 eV": 0.41, "−0.3 to 0 eV": 0.64, "0 to 0.3 eV": 0.5, "0 to 1.5 eV": 0.44}, "shares_at_the_fermi_level_percent": {"Sc 3d": 68, "Si 3p": 14, "Zn 3d": 1, "the rest": 17}, "states_at_the_fermi_level_per_eV_per_atom_of_its_element": {"Sc 3d": 0.88, "Zn 3d": 0.018, "Si 3p": 0.19}}, "ground_state": {"method": "r²SCAN", "program": "our DFT code", "energy_above_hull_meV_per_atom": 56, "magnetic_order": "none"}, "notes_on_the_results": {"notes": ["Within 1.5 eV of the Fermi level the density of states, per eV and atom and averaged over about 0.1 eV, is highest (0.70) at −0.30 eV. It stays above half of that from −0.62 to +0.78 eV. Within 1.5 eV of the Fermi level it is lowest (0.21) at −0.85 eV."]}, "run_times": {"this_property": ["Our DFT code, r²SCAN single point with density of states (16 atoms, 300 k-points, 1,620-point k-mesh for the density of states): 48 s on 16 vCPUs (AMD EPYC)."]}}